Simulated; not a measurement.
{"formula": "Mg2Ir3P", "space_group": "R-3m", "property": "relaxed structure and formation energy", "method": {"name": "r²SCAN", "program": "our DFT code", "known_error": "On alloys and other crystals with few anions or none in our tests, it missed measured formation enthalpies by 0.05 eV per atom and volumes by 1.5% on average. Its competing phases and elements may have used one too. Put on one zero, their energies agreed within 0.13 meV per atom in nine of ten, but about one magnetic run in fifty ended in another state."}, "notes": ["A learned potential took the relaxation's first steps, and DFT finished it. No distortion of lower symmetry was looked for, except any that an order of spins or orbitals brings, so the crystal may be unstable against one.", "The values with spin–orbit coupling rest on a further run, with no atom moved. All the others leave it out. In our tests on six compounds, our DFT code and VASP differed by 0.01 eV per atom on average in the coupling's effect on the formation energy.", "The hull is built from a list of measured and predicted phases of these elements, in the same method. Most of those were relaxed by a learned potential and then loosely by DFT, which in a few left the potential's cell as it was.", "In our tests the cohesive energies of 22 transition metals missed by 0.4 eV per atom on average, and a compound carries its elements' errors in proportion.", "The states at the Fermi level are averaged over about 0.1 eV.", "The formation energy is relative to hcp Mg, fcc Ir and black P (measured enthalpies usually start from red P or else from white P, which lies higher).", "Our list of phases has no other structure of this formula, so none was compared."], "structure": {"cell": {"a": 5.373, "c": 10.936}, "sites": [["Mg", "6c", 0, 0, 0.375], ["Ir", "9d", 0.5, 0, 0.5], ["P", "3a", 0, 0, 0]], "relaxed_in": "r²SCAN", "before_relaxation": {"source": "a calculated one from the Alexandria database", "space_group": "R-3m", "cell": {"a": 5.416, "c": 11.032}, "sites": [["Mg", "6c", 0, 0, 0.375], ["Ir", "9d", 0.5, 0, 0.5], ["P", "3a", 0, 0, 0]]}}, "values": {"formation_energy_eV_per_atom": -0.515, "energy_above_hull_meV_per_atom": 24, "cohesive_energy_eV_per_atom": 5.21, "band_gap_eV": 0.0, "states_at_fermi_level_per_eV_per_atom": 0.39, "unenhanced_sommerfeld_coefficient_mJ_per_K2_per_mol_of_atoms": 0.93, "density_g_per_cm3": 11.96, "volume_Å3_per_atom": 15.19, "magnetic_order": "none", "formation_energy_with_spin_orbit_eV_per_atom": -0.5, "band_gap_with_spin_orbit_eV": 0.0, "states_at_fermi_level_with_spin_orbit_per_eV_per_atom": 0.42, "dimensions_of_bonding": 3, "is_polar": false, "nearest_neighbours_Å": {"Ir–P": 2.39, "Mg–Mg": 2.73}, "neighbours": {"Mg": "4 Mg (1 at 2.73 and 3 at 3.23 Å), 9 Ir (3 at 2.76 and 6 at 3.01 Å) and 3 P at 3.14 Å", "Ir": "2 P at 2.39 Å (180° apart), 4 Ir at 2.69 Å and 6 Mg (2 at 2.76 and 4 at 3.01 Å)", "P": "6 Ir at 2.39 Å and 6 Mg at 3.14 Å"}, "lowest_mixture_of_other_formulas": [{"formula": "Mg2Ir3", "space_group": "C2/m", "share_of_atoms": 0.492, "formation_energy_eV_per_atom": -0.377, "structure_is_from": "the Materials Project"}, {"formula": "Mg4Ir7P6", "space_group": "Im-3m", "share_of_atoms": 0.386, "formation_energy_eV_per_atom": -0.708, "structure_is_by_analogy": true}, {"formula": "Mg3Ir3P2", "space_group": "Pnma", "share_of_atoms": 0.121, "formation_energy_eV_per_atom": -0.66, "structure_is_by_analogy": true}], "energy_above_that_mixture_meV_per_atom": 24}, "notes_on_the_results": {"notes": ["Through its 3 P, Mg shares edges with 3 Mg, and corners with 9 Mg (Mg–P–Mg 118 to 180°). That count leaves out Ir.", "The relaxed crystal is itself among the listed phases, one from Alexandria.", "No lower state came from starting with parallel spins."]}, "run_times": {"relaxation_and_ground_state": ["The learned potential PET-MAD, first guess at the structure, which DFT may not use (6 atoms): 9 s on 4 vCPUs (Intel Xeon).", "Our DFT code, r²SCAN single point, 5 runs (6 atoms): from 6 s (98 k-points, spin-polarised) to 11 s (400 k-points, spin-polarised, light settings) on 4 vCPUs (AMD EPYC), summing to 42 s.", "Our DFT code, r²SCAN relaxation (6 atoms, 484 k-points, 6 steps): 12 s on 4 vCPUs (AMD EPYC).", "Our DFT code, r²SCAN single point with band energies (6 atoms, 8×8×8 k-mesh, bands at 241 k-points): 15 s on 4 vCPUs (AMD EPYC).", "Our DFT code, r²SCAN single point with density of states (6 atoms, 6×6×6 k-mesh, 12×12×12 k-mesh for the density of states): 10 s on 4 vCPUs (AMD EPYC).", "Our DFT code, r²SCAN+SOC single point with density of states (6 atoms, 6×6×6 k-mesh, 12×12×12 k-mesh for the density of states): 12 s on 16 vCPUs (AMD EPYC).", "Together these used 9.1 vCPU-minutes."]}}